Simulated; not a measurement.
{"formula": "Sr2Bi2S5", "space_group": "P-3m1", "property": "refractive index and optical absorption", "method": {"name": "r²SCAN with spin–orbit coupling, by independent particles, with the shift that would give HSE06's gap without the coupling, and without excitons, local fields or phonons", "program": "dft", "known_error": "In our tests it missed 15 measured gaps of compounds of Tl, Pb or Bi by 0.4 eV on average, mostly too low, and eight refractive indices were 4% too high."}, "notes": ["Each transition is smeared by 0.1 eV, which limits how well an onset is placed.", "Local fields would lower the index and the absorption most for light polarised perpendicular to its layers. In our tests on four layered semiconductors, that index less the one within the layers was 0.2 to 0.6 too high, so a large birefringence may be half the real one, and a small one many times too small or of the wrong sign.", "The remaining notes are on the crystal's structure and ground state.", "Without spin–orbit coupling, the gap in r²SCAN+rVV10 of a compound of Pb, Bi or Po can be far wider than the real one, as it is in PbTe and Bi₂Te₃.", "With spin–orbit coupling a gap in r²SCAN+rVV10 is usually too narrow, so it needn't be nearer the real one than the gap without."], "caution": "Some of these results are doubtful; see the notes after them.", "values": {"refractive_index_at_long_wavelengths": 2.92, "electronic_permittivity": 8.53, "refractive_index_at_589_nm": 3.55, "refractive_index_at_589_nm_by_polarisation": {"across c": 3.76, "along c": 3.1}, "birefringence_at_long_wavelengths": 0.288, "birefringence_at_589_nm": 0.654, "abbe_number": null, "onset_of_direct_absorption_at_1_per_μm_eV": 1.24, "onset_above_band_gap_eV": 0.04, "onset_of_direct_absorption_at_10_per_μm_eV": 2.09, "direct_absorption_at_589_nm_per_μm": 11, "efficiency_of_an_ideal_solar_cell_0.5_μm_thick_by_direct_absorption_percent": 29.9}, "structure": {"cell": {"a": 4.129, "c": 16.234}, "sites": [["Sr", "2d", "1/3", "2/3", 0.1094], ["Bi", "2c", 0, 0, 0.3321], ["S", "1a", 0, 0, 0], ["S", "2d", "1/3", "2/3", 0.4157], ["S", "2d", "1/3", "2/3", 0.7826]], "relaxed_in": "r²SCAN+rVV10", "starting_structure": "a calculated one, made by putting other elements into a structure from the Materials Project or the Crystallography Open Database and relaxing it with the learned potential PET-OMat"}, "ground_state": {"method": "r²SCAN+rVV10", "program": "dft", "energy_above_hull_meV_per_atom": 57, "magnetic_order": "none"}, "notes_on_the_results": {"notes": ["Every transition is moved up by 0.35 eV, which without the coupling would make the least direct gap 1.79 eV, as in HSE06. The coupling narrows r²SCAN's least direct gap by 0.59 eV, to 0.84 eV, which the shift makes 1.19 eV. It narrows r²SCAN's band gap by 0.59 eV, and the same change turns the 1.79 eV in HSE06 into 1.19 eV.", "The absorption at 589 nm is rough: near that height above the edge, a sum on this k-mesh without the coupling is up to 50% off the converged absorption. The absorption that is given below without the coupling is the converged one.", "Some polarisation reaches 1 per μm at 1.21 eV, and at 1.44 eV all of them do, a spread of 0.23 eV. By axis, it is first reached at 1.21 eV across c and 1.44 eV along c.", "Up to 8 eV, the mean ε₂, smoothed, has peaks of 9.9 at 4.2 eV and 10 at 5.5 eV.", "Light of 589 nm lies above the direct gap, so the index there is the real part of a complex one, which we haven't tested and which can change fast with the wavelength. The mean index rises by 0.0563 from 656 to 486 nm, for an Abbe number of 45.1, which doesn't count, since the crystal absorbs at or near those wavelengths.", "Sunlight (AM1.5G) offers 40.3 mA/cm² above the band gap of 1.19 eV, of which a film 500 nm thick on a mirror, with no reflection at its front, absorbs 36.2. With only the radiative loss of a perfect absorber with that gap, a film's efficiency would be 29.9%.", "Without the coupling, by the same functional and shift, absorption would reach 1 per μm at 2.31 eV, which is 0.52 eV above its band gap of 1.79 eV; the spread between polarisations would be 0.18 eV; at 589 nm the absorption would be 0.46 per μm and the index 3.12; a film's efficiency would be 15.1%."]}, "run_times": {"this_property": ["r²SCAN single point, 2 runs (9 atoms): 7 s (72 k-points) and 7 s (225 k-points) on 4 vCPUs (Intel Xeon).", "r²SCAN single point with band energies, 2 runs (9 atoms, 72 k-points): 5 s (bands at 18 k-points) and 8 s (bands at 59 k-points) on 4 vCPUs (AMD EPYC 9R45).", "HSE06 single point with band energies (9 atoms, 98 k-points, bands at 2 k-points): 32 s on 16 vCPUs (Intel Xeon).", "r²SCAN+SOC single point with band energies (9 atoms, 72 k-points, with a search for the band edges over many further k-points): 7 s on 16 vCPUs (AMD EPYC).", "r²SCAN+SOC single point with independent-particle optics (9 atoms, 225 k-points, 6,075-point k-mesh for the optics, 108 empty bands): 14 min on 32 vCPUs (AMD EPYC).", "r²SCAN single point with independent-particle optics (9 atoms, 225 k-points, 6,075-point k-mesh for the optics, 54 empty bands): 2.5 min on 16 vCPUs (AMD EPYC).", "r²SCAN single point with independent-particle optics (9 atoms, 98 k-points, 54 empty bands): 2.8 min on 4 vCPUs (AMD EPYC).", "Together these used 8.6 vCPU-hours."]}}